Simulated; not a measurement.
{"formula": "Y4RhAl", "space_group": "F-43m", "property": "vacancy", "of": {"defect": "Al vacancy", "ends_as": "Rh on Al's site, 4.9 Å from a vacancy of Rh", "charge": 0}, "method": {"name": "r²SCAN supercell, relaxed in a fixed cell", "program": "dft", "known_error": "In 25 pure metals the vacancy's energy was 0.3 eV from the measured one on average and up to 1.1 eV off; no alloy or metallic compound was checked, and of magnetic compounds only two oxides, whose O vacancies were 0.3 and 0.9 eV too high."}, "notes": ["It is in a supercell of 48 atoms that repeats every 9.6 Å.", "In the compound the chemical potential of Al is at most its element's, and wherever it is lower, the vacancy costs less by as much."], "structure": {"cell": {"a": 13.52}, "sites": [["Y", "16e", 0.1015, 0.1015, 0.1015], ["Y", "24f", 0.3126, 0, 0], ["Y", "24g", 0.5574, 0.25, 0.25], ["Rh", "16e", 0.8921, 0.8921, 0.8921], ["Al", "16e", 0.3275, 0.3275, 0.3275]], "relaxed_in": "r²SCAN", "starting_structure": "a calculated one from the Materials Cloud three-dimensional crystals database, as copied in the data set Massive Atomic Diversity"}, "values": {"formation_energy_with_its_atom_put_in_its_element_eV": 2.14, "the_same_with_no_atom_moved_eV": 2.59, "element_as": "fcc Al (space group Fm-3m)", "change_of_net_moment_muB": 0.0}, "ground_state": {"method": "r²SCAN", "program": "dft", "energy_above_hull_meV_per_atom": 0, "magnetic_order": "none"}, "notes_on_the_results": {"notes": ["Relaxing moves the nearest atoms: 3 Al by 0.16 Å inwards on average; 9 Y by between 0.20 Å inwards and 0.04 Å outwards. One Rh atom moves into the empty site and leaves its own, so the defect is an antisite, 4.9 Å from a vacancy of Rh. The distances that shorten by 0.4 Å or more, to under 3.6 Å, are 1 Rh–Y from 3.45 to 2.97 Å, 1 Rh–Y from 5.60 to 3.04 Å, 1 Rh–Y from 6.79 to 3.13 Å, 1 Rh–Y from 6.24 to 3.37 Å, 1 Rh–Y from 7.89 to 3.46 Å, 1 Rh–Y from 5.67 to 3.48 Å and 4 more, which may include new bonds.", "A learned potential (PET-OMat) gave DFT its first guess, and found no other low minimum by pushing the atoms around this vacancy. The potential also relaxed nearby atoms of other elements into the empty site. Only its lowest result was a further starting structure for DFT, with one Rh moved in from 4.9 Å away. That led to the lowest form. A form with the site still empty could persist behind a barrier, which wasn't calculated. Such a search can miss a still lower form. Also relaxed: the same site from its first guess, 0.31 eV higher (its largest move is Y's 0.11 Å)."]}, "run_times": {"this_property": ["The learned potential PET-OMat, relaxations of a supercell with a vacancy (47 atoms, 1 defect position): 28 s on 16 vCPUs (AMD EPYC).", "r²SCAN relaxation in a fixed cell, 2 runs (47 atoms, 16 k-points, 4 steps): 38 s and 3.1 min (spin-polarised) on 16 vCPUs (AMD EPYC).", "r²SCAN single point, 5 runs: from 17 s (24 atoms, 6×6×6 k-mesh) to 8.2 min (47 atoms, 108 k-points, spin-polarised) on 16 vCPUs (AMD EPYC), summing to 17 min.", "r²SCAN single point (24 atoms, 32 k-points): 19 s on 4 vCPUs (AMD EPYC).", "r²SCAN relaxation in a fixed cell, 2 runs (16 k-points): 2.1 min (48 atoms, 4 steps) and 2.3 min (47 atoms, 5 steps) on 16 vCPUs (Intel Xeon).", "r²SCAN single point, 3 runs (47 atoms): from 6.7 min (108 k-points) to 7.6 min (16 k-points, spin-polarised) on 16 vCPUs (Intel Xeon), summing to 21 min.", "r²SCAN single point (47 atoms, 16 k-points): 83 s on 4 vCPUs (Intel Xeon).", "Together these used 12 vCPU-hours.", "Its runs, timed or not, include those on the perfect crystal, but not any shared ones behind its element's energy.", "Besides those, the learned potential PET-OMat, relaxations with an atom of another element moved into the empty site: 4 min on 16 vCPUs (AMD EPYC), for 64 vacancies at once."]}}